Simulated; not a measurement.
{"formula": "NdP3O9·3H2O", "space_group": "P-6", "property": "phonon spectrum", "method": {"name": "harmonic phonons by finite displacements in r²SCAN", "program": "Our DFT code for the forces and phonopy 4.13 for the interpolation, with our own scripts for the force constants and sums", "known_error": "In our tests of r²SCAN, 11 of 136 crystals with a measured structure had an imaginary mode, and in 7 crystals whose lowest mode was at 20i to 73i cm⁻¹, VASP's lay within 9 cm⁻¹ of it."}, "notes": ["The force constants are from frozen waves at 4 distinct wavevectors, on a superlattice that is at least 12 Å across.", "The LO–TO splitting is from Born charges and ε∞ found by perturbation theory in our DFT code with r²SCAN.", "The optical frequencies at Γ are without the shift of the longitudinal modes.", "The zone's boundary is listed only where a wave doubles the cell.", "The dispersion's lines are in the reciprocal axes of the conventional cell, and run from Γ up to the wave that doubles the primitive cell. A point with * is interpolated, which is least sure for the lowest branches, and can make a real mode imaginary. At ζ = 0 the longitudinal modes have their shift for that direction. A mode with * that lies below the lowest calculated one may be the interpolation's own error.", "A negative frequency is an imaginary one.", "Our tests of these vibrations against measurement had no crystal with a partly filled 4f shell in the core.", "The remaining notes are on the crystal's structure and ground state.", "Nd is calculated as trivalent, with its 4f electrons held in the core, so their moment and levels are left out. Its PAW file is pslibrary's, regenerated with an added f projector that was set by agreement with VASP.", "The gap in r²SCAN is usually too narrow, but the 4f levels that are left out, above all Pr's and Tb's, can really lie inside a wide gap, and make the real one narrower still."], "caution": "Some of these results are doubtful; see the notes after them.", "structure": {"cell": {"a": 6.657, "c": 6.105}, "sites": [["Nd", "1a", 0, 0, 0], ["H", "6l", 0.0402, 0.4909, 0.1249], ["P", "3k", 0.3848, 0.2772, 0.5], ["O", "3j", 0.0324, 0.3977, 0], ["O", "3k", 0.4764, 0.0964, 0.5], ["O", "6l", 0.2653, 0.2595, 0.2894]], "relaxed_in": "r²SCAN", "starting_structure": "a calculated one from the Materials Project"}, "values": {"has_imaginary_modes": true, "most_imaginary_frequency_cm-1": -48, "most_imaginary_at": "M", "highest_frequency_cm-1": 3756, "optical_frequencies_at_gamma_cm-1": [63, 63, 86, 112, 112, 117, 133, 133, 147, 147, 164, 170, 220, 220, 250, 270, 270, 277, 302, 302, 302, 302, 305, 351, 358, 358, 366, 366, 389, 435, 435, 438, 438, 471, 475, 488, 488, 500, 500, 575, 599, 622, 661, 752, 752, 922, 1024, 1024, 1105, 1105, 1176, 1249, 1249, 1266, 1646, 1652, 1652, 3686, 3686, 3691, 3733, 3733, 3734], "highest_longitudinal_frequency_at_gamma_cm-1": 3756, "frequencies_at_zone_boundary_cm-1": {"M": [-48, -15, 54, 67, 91, 106, 115, 116, 123, 125, 143, 144, 146, 162, 176, 223, 227, 230, 262, 269, 272, 292, 294, 303, 318, 334, 340, 347, 361, 363, 378, 398, 435, 442, 446, 458, 461, 494, 496, 516, 518, 521, 558, 602, 620, 648, 753, 768, 922, 1032, 1083, 1105, 1129, 1174, 1249, 1252, 1264, 1643, 1652, 1664, 3688, 3688, 3696, 3732, 3733, 3734], "L": [22, 45, 52, 92, 100, 104, 106, 120, 127, 141, 145, 150, 161, 171, 175, 212, 213, 221, 267, 271, 274, 275, 300, 310, 312, 341, 350, 362, 374, 378, 384, 392, 415, 443, 451, 457, 467, 482, 492, 500, 504, 531, 572, 602, 617, 649, 758, 768, 922, 1028, 1058, 1104, 1108, 1177, 1250, 1263, 1303, 1637, 1644, 1649, 3685, 3686, 3689, 3737, 3741, 3743], "A": [33, 33, 75, 75, 89, 89, 98, 120, 138, 138, 145, 158, 158, 175, 186, 208, 208, 221, 271, 271, 271, 298, 298, 323, 324, 324, 334, 358, 358, 371, 371, 412, 412, 418, 451, 451, 468, 489, 489, 500, 500, 530, 538, 602, 639, 651, 759, 759, 922, 1025, 1025, 1108, 1108, 1176, 1246, 1246, 1356, 1641, 1645, 1645, 3684, 3684, 3691, 3737, 3737, 3756]}, "dispersion_cm-1": {"(ζ, 0, 0)": {"ζ = 0": [0, 0, 0, 63, 63, 86, 112, 114, 117, 133, 147, 147, 156, 164, 170, 220, 220, 250, 270, 272, 277, 302, 302, 302, 305, 305, 351, 358, 365, 366, 366, 389, 435, 438, 438, 457, 471, 475, 488, 500, 500, 540, 575, 599, 622, 661, 752, 773, 922, 1024, 1082, 1105, 1136, 1176, 1249, 1249, 1266, 1646, 1652, 1664, 3686, 3691, 3695, 3733, 3733, 3734], "ζ = 1/4*": [-42, 34, 39, 59, 59, 105, 111, 113, 122, 136, 139, 146, 154, 166, 171, 220, 222, 243, 266, 270, 274, 296, 298, 304, 309, 320, 341, 357, 360, 366, 373, 394, 436, 440, 442, 460, 466, 482, 497, 498, 507, 537, 568, 599, 621, 655, 753, 770, 922, 1028, 1083, 1105, 1133, 1175, 1249, 1250, 1265, 1645, 1652, 1664, 3687, 3690, 3696, 3733, 3733, 3734], "ζ = 3/8*": [-50, 24, 51, 63, 81, 105, 114, 115, 123, 128, 142, 145, 149, 163, 174, 221, 225, 236, 263, 270, 272, 294, 295, 304, 315, 329, 340, 350, 360, 364, 376, 397, 435, 442, 444, 459, 463, 491, 497, 507, 513, 531, 561, 601, 620, 650, 753, 768, 922, 1031, 1083, 1105, 1130, 1174, 1249, 1251, 1264, 1643, 1652, 1664, 3687, 3689, 3696, 3732, 3733, 3734], "ζ = 1/2": [-48, -15, 54, 67, 91, 106, 115, 116, 123, 125, 143, 144, 146, 162, 176, 223, 227, 230, 262, 269, 272, 292, 294, 303, 318, 334, 340, 347, 361, 363, 378, 398, 435, 442, 446, 458, 461, 494, 496, 516, 518, 521, 558, 602, 620, 648, 753, 768, 922, 1032, 1083, 1105, 1129, 1174, 1249, 1252, 1264, 1643, 1652, 1664, 3688, 3688, 3696, 3732, 3733, 3734]}, "(ζ, ζ, 0)": {"ζ = 0": [0, 0, 0, 63, 63, 86, 112, 114, 117, 133, 147, 147, 156, 164, 170, 220, 220, 250, 270, 272, 277, 302, 302, 302, 305, 305, 351, 358, 365, 366, 366, 389, 435, 438, 438, 457, 471, 475, 488, 500, 500, 540, 575, 599, 622, 661, 752, 773, 922, 1024, 1082, 1105, 1136, 1176, 1249, 1249, 1266, 1646, 1652, 1664, 3686, 3691, 3695, 3733, 3733, 3734], "ζ = 5/24*": [-50, 30, 60, 63, 72, 105, 114, 115, 123, 129, 142, 145, 149, 163, 174, 221, 224, 237, 264, 269, 273, 296, 296, 302, 313, 330, 340, 351, 360, 364, 377, 397, 435, 443, 443, 459, 462, 489, 498, 506, 512, 533, 562, 601, 620, 650, 752, 769, 922, 1034, 1079, 1106, 1131, 1174, 1249, 1251, 1264, 1644, 1650, 1664, 3687, 3689, 3696, 3732, 3733, 3734], "ζ = 1/3*": [-42, -11, 69, 82, 82, 105, 116, 117, 119, 120, 142, 144, 149, 157, 175, 223, 226, 228, 262, 270, 271, 295, 297, 298, 316, 340, 343, 345, 359, 360, 379, 398, 435, 445, 448, 456, 458, 496, 499, 517, 519, 523, 555, 603, 618, 647, 751, 768, 922, 1044, 1071, 1107, 1129, 1174, 1248, 1252, 1264, 1644, 1649, 1665, 3688, 3688, 3696, 3732, 3734, 3734], "ζ = 1/2": [-48, -15, 54, 67, 91, 106, 115, 116, 123, 125, 143, 144, 146, 162, 176, 223, 227, 230, 262, 269, 272, 292, 294, 303, 318, 334, 340, 347, 361, 363, 378, 398, 435, 442, 446, 458, 461, 494, 496, 516, 518, 521, 558, 602, 620, 648, 753, 768, 922, 1032, 1083, 1105, 1129, 1174, 1249, 1252, 1264, 1643, 1652, 1664, 3688, 3688, 3696, 3732, 3733, 3734]}, "(0, 0, ζ)": {"ζ = 0": [0, 0, 0, 63, 63, 86, 112, 112, 117, 133, 133, 147, 147, 170, 192, 220, 220, 256, 270, 270, 277, 302, 302, 302, 302, 314, 351, 358, 358, 366, 366, 405, 435, 435, 438, 438, 475, 488, 488, 496, 500, 500, 575, 599, 622, 661, 752, 752, 922, 1024, 1024, 1105, 1105, 1176, 1249, 1249, 1357, 1646, 1652, 1652, 3686, 3686, 3691, 3733, 3733, 3756], "ζ = 1/4*": [21, 21, 62, 62, 83, 102, 108, 108, 127, 134, 134, 152, 152, 156, 196, 215, 215, 244, 270, 270, 273, 298, 298, 314, 314, 324, 336, 358, 358, 369, 369, 413, 419, 419, 449, 449, 472, 489, 489, 500, 500, 507, 562, 601, 630, 657, 756, 756, 922, 1025, 1025, 1106, 1106, 1176, 1247, 1247, 1357, 1644, 1648, 1648, 3685, 3685, 3691, 3735, 3735, 3756], "ζ = 1/2": [33, 33, 75, 75, 89, 89, 98, 120, 138, 138, 145, 158, 158, 175, 186, 208, 208, 221, 271, 271, 271, 298, 298, 323, 324, 324, 334, 358, 358, 371, 371, 412, 412, 418, 451, 451, 468, 489, 489, 500, 500, 530, 538, 602, 639, 651, 759, 759, 922, 1025, 1025, 1108, 1108, 1176, 1246, 1246, 1356, 1641, 1645, 1645, 3684, 3684, 3691, 3737, 3737, 3756]}}, "density_of_states": {"bin_width_cm-1": 200, "percent_of_modes": [22, 26, 17, 7, 2, 8, 5, 0, 5, 0, 0, 0, 0, 0, 0, 0, 0, 0, 9], "percent_imaginary": 0.9}, "mean_frequency_cm-1": null, "zero_point_energy_meV_per_atom": null, "vibrational_entropy_J_per_K_mol_atoms": null, "isochoric_heat_capacity_J_per_K_mol_atoms": null}, "ground_state": {"method": "r²SCAN", "program": "our DFT code", "energy_above_hull_meV_per_atom": 32, "magnetic_order_without_4f_moments": "none"}, "notes_on_the_results": {"notes": ["There are imaginary modes at 1 of the 4 wavevectors that were calculated. The lowest calculated mode is 48i cm⁻¹ at M. It has 91% of its kinetic energy on O. H moves furthest. So the crystal would distort at 0 K, unless zero-point motion prevents it. Heat can make such a structure stable, which harmonic phonons can't show.", "The sums over the modes don't count as values, since they need every mode to be real. With every imaginary mode, which is 0.9% of all, taken as a real one of the same size, the sums over the zone give a mean frequency of 803 cm⁻¹, a zero-point energy of 149.4 meV per atom, and at 298 K an entropy of 16.6 and a heat capacity of 14.9 J/(K·mol of atoms). The lowest gap in the spectrum runs from 196 to 208 cm⁻¹."]}, "run_times": {"this_property": ["Our DFT code, r²SCAN single point, 27 runs (22 atoms, 48 k-points): 18 to 35 s each on 4 vCPUs (AMD EPYC), summing to 11 min.", "Our DFT code, r²SCAN single point, 84 runs (44 atoms, 24 k-points): 13 to 20 s each on 16 vCPUs, summing to 22 min.", "Our DFT code, r²SCAN DFPT permittivity and Born charges with their ground state (22 atoms, 4×4×4 k-mesh): 66 s on 16 vCPUs (AMD EPYC).", "phonopy, phonon spectrum and thermal properties from given force constants (22 atoms): 19 s on 4 vCPUs (Intel Xeon).", "phonopy, phonon density of states from given force constants (22 atoms): 7 s on 4 vCPUs (Intel Xeon).", "phonopy, phonon dispersion from given force constants (22 atoms): 2 s on 4 vCPUs (Intel Xeon).", "Together these used 6.8 vCPU-hours."]}}